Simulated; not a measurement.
{"formula": "Mg7Al22O40", "space_group": "Cm", "property": "piezoelectric response", "method": {"name": "r²SCAN, from the Berry phases and stresses of strained cells, the Born charges and the vibrations at Γ, at 0 K", "program": "dft", "known_error": "In our tests of r²SCAN on three crystals like wurtzite, d₃₃ was 2 to 20% from the measured one, and a soft crystal's coefficients, or those whose electrons' and atoms' parts largely cancel, can be much further off."}, "notes": ["The coefficients are the independent ones of one domain, in Voigt's notation, with x along a and y in the plane of a and b. e is for a held strain, and d for a free crystal. Both change sign in the inverted crystal.", "The remaining notes are on the crystal's structure and ground state.", "The gap in r²SCAN is typically 20 to 30% too narrow, by our tests."], "values": {"largest_longitudinal_e_C_per_m2": 0.1, "largest_longitudinal_d_pC_per_N": 0.4, "largest_shear_d_pC_per_N": 0.7, "size_of_hydrostatic_d_pC_per_N": 0.2, "largest_longitudinal_g_mV_m_per_N": 4.7, "largest_thickness_coupling_k2_percent": 0.0, "largest_shear_thickness_coupling_k2_percent": 0.1, "largest_clamped_film_e31f_C_per_m2": 0.1, "largest_harvesting_figure_GPa": 0.14, "e_C_per_m2": {"e11": -0.08, "e12": 0.05, "e13": -0.07, "e15": -0.02, "e24": 0.01, "e26": 0.06, "e31": -0.02, "e32": -0.04, "e33": 0.06, "e35": -0.03}, "d_pC_per_N": {"d11": -0.3, "d12": 0.3, "d13": -0.2, "d15": 0.0, "d24": 0.3, "d26": 0.6, "d31": 0.0, "d32": -0.2, "d33": 0.2, "d35": -0.4}, "elastic_constants_GPa": {"C11": 374, "C12": 129, "C13": 98.0, "C22": 396, "C23": 98.3, "C33": 416, "C44": 99.9, "C55": 94.0, "C66": 127, "C15": 36.0, "C25": -38.4, "C35": -6.6, "C46": -47.0}}, "structure": {"cell": {"a": 9.82, "b": 5.678, "c": 23.395, "beta": 98.23}, "sites": [["Mg", "2a", 0, 0, 0], ["Mg", "2a", 0.0557, 0, 0.1555], ["Mg", "2a", 0.1253, 0, 0.8774], ["Mg", "2a", 0.2491, 0, 0.7523], ["Mg", "2a", 0.4055, 0, 0.2057], ["Mg", "2a", 0.6557, 0, 0.9549], ["Mg", "2a", 0.7177, 0, 0.6749], ["Al", "2a", 0.1438, 0, 0.3868], ["Al", "2a", 0.1829, 0, 0.5999], ["Al", "2a", 0.3281, 0, 0.9783], ["Al", "2a", 0.4617, 0, 0.3589], ["Al", "2a", 0.5039, 0, 0.5732], ["Al", "2a", 0.5293, 0, 0.08], ["Al", "2a", 0.5886, 0, 0.7994], ["Al", "2a", 0.7308, 0, 0.1802], ["Al", "2a", 0.8008, 0, 0.4087], ["Al", "2a", 0.853, 0, 0.5509], ["Al", "2a", 0.918, 0, 0.774], ["Al", "2a", 0.9313, 0, 0.2822], ["Al", "4b", 0.0751, 0.2511, 0.4801], ["Al", "4b", 0.1819, 0.2521, 0.2818], ["Al", "4b", 0.2797, 0.249, 0.0797], ["Al", "4b", 0.3724, 0.2452, 0.8781], ["Al", "4b", 0.4668, 0.2542, 0.6763], ["O", "2a", 0.0531, 0, 0.7219], ["O", "2a", 0.0862, 0, 0.242], ["O", "2a", 0.1587, 0, 0.5241], ["O", "2a", 0.196, 0, 0.0334], ["O", "2a", 0.2739, 0, 0.3307], ["O", "2a", 0.2851, 0, 0.835], ["O", "2a", 0.3772, 0, 0.1233], ["O", "2a", 0.3719, 0, 0.6268], ["O", "2a", 0.4621, 0, 0.9262], ["O", "2a", 0.4906, 0, 0.4329], ["O", "2a", 0.5584, 0, 0.7213], ["O", "2a", 0.6011, 0, 0.2359], ["O", "2a", 0.6645, 0, 0.5272], ["O", "2a", 0.6827, 0, 0.0396], ["O", "2a", 0.7746, 0, 0.8254], ["O", "2a", 0.7809, 0, 0.3285], ["O", "2a", 0.862, 0, 0.1298], ["O", "2a", 0.8755, 0, 0.6279], ["O", "2a", 0.9608, 0, 0.9163], ["O", "2a", 0.9872, 0, 0.4287], ["O", "4b", 0.0106, 0.2405, 0.8244], ["O", "4b", 0.0349, 0.2359, 0.3286], ["O", "4b", 0.1037, 0.2604, 0.626], ["O", "4b", 0.1392, 0.2774, 0.1298], ["O", "4b", 0.2119, 0.2508, 0.4273], ["O", "4b", 0.2424, 0.2292, 0.9293], ["O", "4b", 0.3236, 0.2777, 0.2362], ["O", "4b", 0.3335, 0.2712, 0.7236], ["O", "4b", 0.4231, 0.2243, 0.034], ["O", "4b", 0.4352, 0.248, 0.5275]], "relaxed_in": "r²SCAN", "starting_structure": "a calculated one from the Materials Project"}, "ground_state": {"method": "r²SCAN", "program": "dft", "energy_above_hull_meV_per_atom": 41, "magnetic_order": "none"}, "notes_on_the_results": {"notes": ["The longitudinal e is largest in size along (x, y, z) = (0.92, 0.00, 0.40), at −0.10 C/m². Of that, −0.02 comes from the electrons with the atoms held, and −0.08 from the atoms' shifts, to which the vibration at 320 cm⁻¹ (44% O, 35% Al and 20% Mg, by kinetic energy) gives −0.04.", "A plate's most nearly longitudinal thickness vibration has a coupling k² of under 0.1%, however the plate is cut. A shear thickness vibration's k² is up to 0.1%, with the normal along (x, y, z) = (−0.74, 0.52, 0.43). Its motion is along (x, y, z) = (0.40, 0.72, −0.57), with an e of 0.06 C/m² in size and a stiffness at zero field of 99.4 GPa. The static permittivity along that normal is 8.4.", "In a film that its substrate holds in the plane, the transverse coefficient e₃₁,f, which is the charge on its faces for a stretch in the plane, is up to 0.10 C/m² in size, with the film's normal along (x, y, z) = (−0.84, 0.00, 0.54). With that normal, e₃₁,f is −0.10 C/m² for a stretch along (x, y, z) = (0.00, 1.00, 0.00), against +0.04 for one across that. Of the −0.10, −0.01 comes from the electrons with the atoms held, and −0.09 from the atoms' shifts, to which the vibration at 410 cm⁻¹ (70% O and 25% Al, by kinetic energy) gives −0.07. The harvesting figure e₃₁,f²/ε is up to 0.14 GPa, with the normal along (x, y, z) = (−0.85, 0.00, 0.53), where the film's relative permittivity is 8.4.", "In size, the largest longitudinal d is 0.4 pC/N, along (x, y, z) = (−0.58, 0.00, 0.82). The largest voltage coefficient g of a plate with electrodes on its faces, which is d over the free crystal's permittivity, both along its normal, is 4.7 mV m/N, along (x, y, z) = (−0.58, 0.00, 0.81). The largest shear coefficient of any cut is 0.7 pC/N in size, with the field along b, and the shear in a plane that contains the field. The hydrostatic coefficient, which is the polarisation that an equal pressure on all sides gives, is 0.2 pC/N in size."]}, "run_times": {"this_property": ["r²SCAN DFPT Γ-point phonons, permittivity and Born charges with their ground state (69 atoms, 16 k-points, further k-points of its own for the field's response): 6.7 min on 16 vCPUs (AMD EPYC).", "r²SCAN single point with Berry-phase polarisation, 8 runs (69 atoms, 5×5×5 k-mesh): 3.7 to 8.0 min each on 16 vCPUs, summing to 47 min.", "r²SCAN single point with Berry-phase polarisation (69 atoms, 5×5×5 k-mesh): 26 s on one H100 GPU.", "Together these used 14 vCPU-hours and 26 s of an H100."]}}